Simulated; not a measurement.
{"formula": "Tl2LaP2S7", "space_group": "C2/m", "property": "orbital make-up of the electronic states", "method": {"name": "r²SCAN+rVV10, with Löwdin's projections of the states", "program": "our DFT code", "known_error": "In our tests on 61 crystals, our DFT code and VASP agreed within 0.05 eV on a centre and 1 point on a share nine times in ten, but another choice of orbitals often changes a share by 10 to 60% of itself, and typically moves a centre by 0.1 eV, or by 0.3 for an early metal's d and 0.7 for a metal's p."}, "notes": ["Our DFT code projects the states on free atoms' orbitals, made orthogonal by Löwdin's method, and our own script averages over energy, so counts and shares are approximate.", "A shell's centre is the mean energy of the middle 80% of its filled states, over all its element's atoms, and its marks are the means around their 10% and 90% points. Its count includes its share of the bonds, so a formally empty shell has one too.", "Energies are from the valence-band top, and states are counted down to −12 eV, or −17 for Tl 6s, Tl 6p, La 5d, P 3p and S 3p. A shell may have gaps between its marks, so its centre is a mean and needn't be a level. Weight in a distant band can pull a mark far out, and the centre too.", "The shares of the highest filled and the lowest empty state are means over any states that are degenerate with them. Those within 0.3 eV can differ, since a flatter band nearby can outweigh that state.", "The rest of the states lies in shells that aren't named, such as most elements' outer s, or in no orbital, as between the atoms. Most metals' empty p shells aren't projected on, so their neighbours' counts and shares take in part of that weight.", "The d shell of La is wide enough to take in part of the neighbours' states, so its weight in the filled states can be too high.", "The f shell of La is empty in the free atom, so its count is mixed in from other states, and its weight in the filled states depends much on the projection.", "r²SCAN puts the empty f levels of La too low, so their share of the lowest empty states can be too high.", "These states are calculated without spin–orbit coupling, which would split Tl 6p.", "The remaining notes are on the crystal's structure and ground state.", "The gap in r²SCAN+rVV10 is typically 20 to 30% too narrow, by our tests."], "values": {"filled_shells": {"Tl 6s": {"electrons_per_atom": 2.0, "centre_eV": -3.76, "lower_mark_eV": -5.5, "upper_mark_eV": -0.9}, "Tl 6p": {"electrons_per_atom": 0.8, "centre_eV": null, "lower_mark_eV": null, "upper_mark_eV": -1.0}, "La 5d": {"electrons_per_atom": 1.7, "centre_eV": null, "lower_mark_eV": null, "upper_mark_eV": -0.8}, "La 4f": {"electrons_per_atom": 0.2, "centre_eV": -1.29, "lower_mark_eV": -3.9, "upper_mark_eV": -0.4}, "P 3p": {"electrons_per_atom": 2.9, "centre_eV": null, "lower_mark_eV": null, "upper_mark_eV": -3.4}, "S 3p": {"electrons_per_atom": 4.6, "centre_eV": -2.23, "lower_mark_eV": -5.8, "upper_mark_eV": -0.5}}, "shares_within_0.3_eV_of_the_valence_band_top_percent": {"S 3p": 93, "La 5d": 2, "La 4f": 1, "P 3p": 1, "Tl 6s": 1, "Tl 6p": 1, "the rest": 2}, "shares_within_0.3_eV_of_the_conduction_band_bottom_percent": {"S 3p": 24, "Tl 6p": 18, "La 5d": 16, "La 4f": 11, "P 3p": 4, "Tl 6s": 1, "the rest": 27}, "shares_of_the_highest_filled_state_percent": {"S 3p": 97, "La 4f": 1, "the rest": 1}, "shares_of_the_lowest_empty_state_percent": {"S 3p": 26, "Tl 6p": 20, "La 5d": 13, "La 4f": 10, "P 3p": 2, "Tl 6s": 1, "the rest": 28}}, "structure": {"cell": {"a": 20.618, "b": 6.639, "c": 9.272, "beta": 108.07}, "sites": [["Tl", "4i", 0.0096, 0, 0.252], ["Tl", "4i", 0.3154, 0, 0.6761], ["La", "4i", 0.3466, 0, 0.1628], ["P", "4i", 0.1645, 0, 0.0698], ["P", "4i", 0.4536, 0, 0.5349], ["S", "4i", 0.2133, 0, 0.906], ["S", "4i", 0.2324, 0, 0.2825], ["S", "4i", 0.4897, 0, 0.7618], ["S", "8j", 0.0994, 0.2504, 0.5592], ["S", "8j", 0.1028, 0.2451, 0.0417]], "relaxed_in": "r²SCAN+rVV10", "starting_structure": "a calculated one from the Materials Project"}, "ground_state": {"method": "r²SCAN+rVV10", "program": "our DFT code", "energy_above_hull_meV_per_atom": 0, "magnetic_order": "none"}, "notes_on_the_results": {"notes": ["Part of Tl 6p lies far down, among the s bands, which pull its lower mark down to −13.9 eV, and can pull its centre too, which comes out at −4.04 eV, so neither is given as a value.", "Part of La 5d lies far down, among the s bands, which pull its lower mark down to −11.6 eV, and can pull its centre too, which comes out at −3.23 eV, so neither is given as a value.", "Part of P 3p lies far down, among the s bands, which pull its lower mark down to −12.8 eV, and can pull its centre too, which comes out at −7.40 eV, so neither is given as a value."]}, "run_times": {"this_property": ["Our DFT code, r²SCAN+rVV10 single point with density of states (24 atoms, 48 k-points, 567-point k-mesh for the density of states): 90 s on 16 vCPUs (AMD EPYC)."]}}